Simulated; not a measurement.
{"material": "amorphous SiO₂/largely crystalline HfO₂ with an oxide layer of 50% Ba and 50% Tl, at 10.9×10¹⁴ cations/cm²", "family": "thinner and thicker dipole layers between amorphous silica and largely crystalline hafnia", "design": {"dopant": "Tl", "codopant": "Ba", "share": 50, "cations": 12}, "added_cations_1e14_per_cm2": {"Ba": 5.44, "Tl": 5.44}, "method": "Learned potentials made this structure. NEP89 quenched the two films, and PET-MAD relaxed them, and then, with every mass set to 25 u, melted the middle of the stack at 5000 K, held it at 3200 K for 4.5 ps, cooled it to 1400 K in 9 ps and then to 100 K, and relaxed it. r²SCAN at 500 eV (PAW, Γ point, dipole correction) then relaxed it for up to 12 steps, towards 0.12 eV/Å. Atoms tagged 0 stayed where the potentials put them, and those tagged 2 moved as one body. The undoped stacks' and crystalline oxides' values were calculated beforehand in the DFT code, with the same PAW files. A threshold shift is the vacuum step of a blank, which is the same stack with a layer of HfO₂, less this stack's. The blank's layer has as many cations as this one. What HSE06 adds to the blank is taken from a blank with eight. No cell was tested for whether bonds still join the silica to the hafnia.", "check_against_measurements": "At this dose the method failed its check. With La, Al and Y, mean shifts from the blank were 0.37 V off, where predicting no shift gives 0.29, though the three came out in the measured order. From the stack with no layer, which wasn't the check's zero, they were 0.20 V off. The measured values were interpolated or scaled from other doses, and the other elements and quantities are unchecked at this one. No measured shift was compared for Ba. No measured shift was compared for Tl.", "limits": "There is no silicon channel, gate metal or fixed charge, and the layer was put at the interface by hand. The potentials have no explicit long-range electrostatics. PET-MAD's energies favour large dipoles more than r²SCAN's do, so it probably exaggerates differences between layers. The slab's free faces can set its gap. The melt's height is fixed by an assumed volume for each oxide, which the added thickness mostly repeats.", "note": "This is one small glass. Its step scatters from glass to glass by 0.6 to 1.2 V, depending on the layer, so only the mean of many is a prediction. A state's shares are as the DFT code divides it among the atoms, and another division would give other shares.", "zero_of_the_shifts": "The blank only adds HfO₂ to HfO₂, which should shift nothing, yet its vacuum step lies 0.41 ± 0.05 V from that of the stack with no layer, for an unknown cause. So the zero of these shifts is unsure by about that much, and those from the blank were mostly more negative than the measured ones.", "threshold_shift_of_all_cells_V": {"mean": -1.543, "standard_error": 0.081, "cells": 124, "mean_from_the_stack_with_no_layer": -1.138}, "r2SCAN": {"vacuum_step_hafnia_less_silica_eV": 0.533, "slab_gap_eV": 3.147, "highest_filled_state_shares": {"O": 0.59, "Si": 0.01, "Hf": 0.02, "Tl": 0.36, "Ba": 0.01}, "lowest_empty_state_shares": {"O": 0.31, "Si": 0.01, "Hf": 0.08, "Tl": 0.54, "Ba": 0.07}, "threshold_shift_V": -2.471, "largest_force_left_eV_per_angstrom": 0.095, "dopants": {"Ba": {"effective_coordination_number": 5.46, "oxygen_bond_angstrom": 2.712, "share_of_its_oxygens_on_Si": 0.81, "share_of_its_oxygens_on_Hf": 0.26}, "Tl": {"effective_coordination_number": 2.93, "oxygen_bond_angstrom": 2.526, "share_of_its_oxygens_on_Si": 0.72, "share_of_its_oxygens_on_Hf": 0.39}}, "Si_O_Si_bridges": 40, "oxygens_on_one_Si": 16, "O_O_bonds": 0}, "structure_from_the_learned_potentials": {"cell_angstrom": [10.5, 10.5, 31.0], "elements": "O O Si O O O O Si O O O Si O O O Si O Si Si O O O O O O O Si O Si Si O O O Si O O Si O Si O Si O O O O Si O O Si O Si O O O O Si O O Si O O Si Si O O Si Si O Si Si O O O Hf O Hf O Hf Hf Hf Hf Hf O O O O O Hf O O O O O O O Hf O Hf O Hf O Hf O O Hf O Hf O Hf O O O Hf O O O O Hf O O O O O Hf O Hf Hf O O O Hf O Hf O O O O Hf O Hf O O O O Tl Tl O Ba O Ba Ba O O Ba Tl Ba O O O O Tl Tl O Ba Tl", "tags": "011101100111100111110100110110010101000001100110000011000111101100001101111222121222221211121211222122211122121111222122121211211211111122222121111111111111111111111", "positions_angstrom": [[8.967, 6.445, 8.354], [10.202, 0.962, 12.769], [2.799, 3.262, 11.792], [5.152, 6.646, 9.939], [9.405, 0.626, 8.24], [7.918, 6.01, 12.71], [9.127, 5.004, 10.451], [9.169, 3.607, 6.485], [5.308, 5.463, 5.526], [3.594, 3.435, 18.235], [6.866, 7.448, 14.792], [6.576, 6.5, 13.512], [2.908, 7.605, 11.723], [7.286, 8.563, 8.118], [1.901, 3.538, 7.767], [0.996, 0.709, 11.825], [8.599, 0.166, 10.904], [2.074, 4.356, 9.141], [9.664, 10.439, 9.703], [2.735, 9.448, 9.786], [4.008, 9.13, 7.607], [3.69, 4.654, 9.211], [6.119, 5.39, 7.959], [0.86, 5.498, 9.027], [4.074, 10.23, 11.784], [9.187, 8.974, 12.839], [3.455, 10.267, 8.602], [7.757, 3.462, 12.053], [2.909, 9.139, 11.392], [6.698, 5.622, 6.407], [3.082, 10.198, 5.445], [0.534, 0.616, 10.256], [2.336, 0.606, 7.778], [7.905, 0.885, 15.367], [7.866, 4.524, 6.06], [2.058, 1.826, 12.243], [9.377, 0.523, 6.613], [7.292, 7.122, 6.051], [1.704, 3.716, 6.164], [3.676, 7.601, 5.311], [1.979, 0.696, 6.184], [1.574, 9.73, 12.162], [5.857, 7.493, 12.354], [3.804, 6.419, 7.491], [4.608, 0.813, 9.125], [2.131, 3.542, 17.422], [6.234, 1.139, 11.27], [8.884, 2.026, 6.161], [8.414, 7.812, 9.028], [9.402, 3.874, 8.07], [4.685, 5.792, 8.682], [0.396, 0.261, 6.036], [1.788, 3.619, 10.516], [2.6, 4.207, 13.064], [2.661, 4.949, 5.602], [9.754, 5.168, 8.975], [0.123, 4.007, 5.803], [10.128, 4.792, 12.828], [8.849, 10.499, 12.564], [1.971, 2.252, 16.462], [7.636, 7.429, 10.382], [7.172, 8.71, 6.484], [8.724, 4.713, 12.09], [4.308, 3.06, 11.373], [8.358, 9.813, 6.115], [4.127, 9.036, 5.99], [3.829, 6.07, 5.908], [2.122, 2.226, 5.608], [6.074, 7.698, 10.775], [5.206, 0.154, 10.658], [5.762, 9.239, 5.818], [9.674, 8.803, 9.394], [0.656, 3.502, 18.272], [7.351, 3.116, 20.444], [3.882, 1.705, 21.751], [3.871, 9.419, 24.154], [0.369, 5.538, 25.634], [2.118, 1.583, 25.257], [3.862, 8.381, 20.019], [7.366, 4.175, 24.164], [5.637, 5.823, 21.491], [2.119, 6.835, 25.262], [9.109, 5.586, 23.682], [7.371, 7.983, 25.689], [9.106, 0.335, 23.671], [0.368, 7.981, 25.685], [3.854, 9.693, 21.94], [0.368, 4.172, 24.159], [7.383, 9.664, 21.982], [3.802, 7.859, 18.113], [7.369, 1.68, 21.832], [5.621, 8.305, 23.873], [5.697, 4.465, 19.96], [2.118, 5.584, 23.679], [0.292, 4.45, 22.003], [0.342, 8.405, 20.476], [7.366, 2.73, 25.686], [7.368, 9.421, 24.154], [9.115, 3.059, 23.87], [9.115, 5.828, 21.567], [9.118, 8.305, 23.87], [0.367, 9.42, 24.156], [7.363, 0.288, 25.628], [2.104, 1.955, 20.006], [7.383, 8.396, 20.398], [0.347, 9.684, 22.028], [9.114, 1.584, 25.256], [5.617, 3.058, 23.873], [2.152, 0.551, 21.517], [5.62, 5.587, 23.68], [9.075, 1.994, 19.904], [2.133, 4.461, 20.233], [0.422, 3.204, 20.346], [5.64, 9.651, 20.006], [3.87, 0.285, 25.627], [2.12, 3.056, 23.867], [0.369, 2.728, 25.68], [9.126, 0.593, 21.524], [5.616, 0.336, 23.669], [3.869, 7.98, 25.684], [7.359, 4.42, 22.011], [2.119, 8.306, 23.87], [5.838, 7.146, 19.838], [5.62, 6.834, 25.267], [7.382, 6.97, 21.84], [3.852, 3.179, 20.297], [5.616, 1.581, 25.257], [9.13, 7.234, 19.963], [3.963, 4.458, 21.991], [0.36, 0.288, 25.627], [5.565, 0.529, 21.513], [9.04, 4.48, 20.026], [2.131, 5.882, 21.58], [9.164, 9.732, 19.979], [1.922, 7.19, 19.983], [0.345, 1.682, 21.754], [7.365, 5.538, 25.644], [9.117, 6.836, 25.266], [3.865, 2.728, 25.686], [3.869, 4.172, 24.161], [2.116, 0.333, 23.674], [0.324, 6.976, 21.908], [3.868, 5.538, 25.636], [3.909, 6.964, 21.532], [9.391, 5.192, 17.69], [5.346, 9.344, 14.655], [8.957, 2.08, 15.693], [10.275, 0.885, 17.594], [5.729, 9.17, 10.234], [6.442, 3.106, 9.918], [0.555, 3.098, 14.392], [7.811, 0.603, 13.667], [2.034, 9.68, 19.988], [4.951, 5.749, 17.461], [3.31, 6.254, 13.967], [0.297, 7.178, 11.972], [5.664, 1.968, 19.957], [5.595, 5.3, 13.943], [8.468, 10.066, 16.134], [2.225, 5.004, 16.689], [1.617, 7.25, 17.373], [9.169, 8.038, 15.15], [6.346, 1.231, 15.672], [5.76, 2.706, 13.504], [4.506, 0.929, 17.404]]}, "structure_after_r2SCAN": {"cell_angstrom": [10.5, 10.5, 31.0], "elements": "O O Si O O O O Si O O O Si O O O Si O Si Si O O O O O O O Si O Si Si O O O Si O O Si O Si O Si O O O O Si O O Si O Si O O O O Si O O Si O O Si Si O O Si Si O Si Si O O O Hf O Hf O Hf Hf Hf Hf Hf O O O O O Hf O O O O O O O Hf O Hf O Hf O Hf O O Hf O Hf O Hf O O O Hf O O O O Hf O O O O O Hf O Hf Hf O O O Hf O Hf O O O O Hf O Hf O O O O Tl Tl O Ba O Ba Ba O O Ba Tl Ba O O O O Tl Tl O Ba Tl", "tags": "011101100111100111110100110110010101000001100110000011000111101100001101111222121222221211121211222122211122121111222122121211211211111122222121111111111111111111111", "positions_angstrom": [[8.967, 6.445, 8.354], [10.27, 1.004, 12.734], [2.902, 3.187, 11.659], [5.161, 6.642, 9.938], [9.405, 0.626, 8.24], [8.066, 5.968, 12.698], [9.13, 4.955, 10.434], [9.169, 3.607, 6.485], [5.308, 5.463, 5.526], [4.13, 2.975, 17.824], [7.037, 7.332, 14.787], [6.715, 6.406, 13.502], [2.869, 7.558, 11.679], [7.286, 8.563, 8.118], [1.901, 3.538, 7.767], [1.041, 0.695, 11.785], [8.627, 0.266, 10.886], [2.068, 4.36, 9.137], [9.682, 10.453, 9.699], [2.734, 9.432, 9.769], [4.008, 9.13, 7.607], [3.664, 4.69, 9.215], [6.119, 5.39, 7.959], [0.86, 5.498, 9.027], [4.057, 10.179, 11.776], [9.116, 9.069, 12.84], [3.455, 10.267, 8.602], [7.773, 3.422, 12.055], [2.891, 9.096, 11.37], [6.698, 5.622, 6.407], [3.082, 10.198, 5.445], [0.572, 0.6, 10.22], [2.336, 0.606, 7.778], [8.095, 1.088, 15.362], [7.866, 4.524, 6.06], [2.159, 1.77, 12.154], [9.377, 0.523, 6.613], [7.292, 7.122, 6.051], [1.704, 3.716, 6.164], [3.676, 7.601, 5.311], [1.979, 0.696, 6.184], [1.555, 9.696, 12.136], [5.929, 7.382, 12.367], [3.804, 6.419, 7.491], [4.608, 0.813, 9.125], [2.683, 3.082, 17.011], [6.248, 1.068, 11.312], [8.884, 2.026, 6.161], [8.414, 7.812, 9.028], [9.402, 3.874, 8.07], [4.685, 5.792, 8.682], [0.396, 0.261, 6.036], [1.793, 3.58, 10.485], [2.842, 4.128, 12.945], [2.661, 4.949, 5.602], [9.754, 5.168, 8.975], [0.123, 4.007, 5.803], [10.232, 4.689, 12.762], [8.868, 10.614, 12.554], [2.517, 1.809, 16.027], [7.653, 7.41, 10.383], [7.172, 8.71, 6.484], [8.802, 4.622, 12.079], [4.372, 2.948, 11.146], [8.358, 9.813, 6.115], [4.127, 9.036, 5.99], [3.829, 6.07, 5.908], [2.122, 2.226, 5.608], [6.094, 7.668, 10.789], [5.191, 0.132, 10.67], [5.762, 9.239, 5.818], [9.661, 8.814, 9.406], [1.209, 3.042, 17.849], [7.898, 2.661, 19.995], [4.431, 1.254, 21.323], [4.423, 8.978, 23.706], [0.922, 5.097, 25.186], [2.67, 1.142, 24.809], [4.426, 7.924, 19.567], [7.919, 3.734, 23.716], [6.194, 5.375, 21.045], [2.672, 6.394, 24.814], [9.661, 5.144, 23.234], [7.923, 7.542, 25.24], [9.659, -0.107, 23.222], [0.921, 7.54, 25.236], [4.407, 9.243, 21.494], [0.921, 3.731, 23.711], [7.942, 9.223, 21.528], [4.343, 7.379, 17.67], [7.92, 1.238, 21.38], [6.174, 7.864, 23.425], [6.236, 4.002, 19.525], [2.67, 5.143, 23.23], [0.839, 4.012, 21.558], [0.893, 7.947, 20.027], [7.919, 2.289, 25.238], [7.921, 8.98, 23.706], [9.668, 2.618, 23.422], [9.663, 5.381, 21.124], [9.67, 7.864, 23.422], [0.92, 8.979, 23.707], [7.916, -0.153, 25.18], [2.653, 1.491, 19.573], [7.932, 7.938, 19.957], [0.9, 9.237, 21.574], [9.667, 1.143, 24.808], [6.169, 2.617, 23.424], [2.702, 0.085, 21.071], [6.172, 5.146, 23.232], [9.638, 1.535, 19.467], [2.687, 4.001, 19.809], [0.979, 2.748, 19.93], [6.188, 9.189, 19.57], [4.422, -0.156, 25.179], [2.673, 2.614, 23.419], [0.921, 2.287, 25.231], [9.677, 0.139, 21.078], [6.168, -0.106, 23.22], [4.422, 7.538, 25.236], [7.914, 3.974, 21.554], [2.671, 7.864, 23.422], [6.401, 6.683, 19.386], [6.173, 6.393, 24.818], [7.933, 6.531, 21.403], [4.4, 2.732, 19.9], [6.169, 1.14, 24.809], [9.678, 6.769, 19.512], [4.517, 4.019, 21.556], [0.913, -0.154, 25.179], [6.116, 0.071, 21.073], [9.591, 4.024, 19.578], [2.677, 5.438, 21.136], [9.725, 9.281, 19.522], [2.46, 6.718, 19.528], [0.894, 1.234, 21.322], [7.918, 5.097, 25.196], [9.67, 6.394, 24.818], [4.418, 2.286, 25.238], [4.421, 3.73, 23.713], [2.668, -0.109, 23.226], [0.868, 6.536, 21.465], [4.421, 5.096, 25.188], [4.462, 6.508, 21.063], [9.917, 4.772, 17.312], [5.764, 9.343, 14.56], [9.414, 1.968, 15.67], [10.775, 0.463, 17.252], [5.739, 9.143, 10.266], [6.601, 2.999, 9.884], [0.864, 3.101, 14.359], [7.886, 0.8, 13.663], [2.593, 9.214, 19.542], [5.543, 5.251, 17.021], [3.443, 6.187, 13.87], [0.221, 7.188, 12.036], [6.204, 1.502, 19.519], [5.769, 5.196, 13.967], [8.311, 10.121, 16.039], [2.757, 4.538, 16.264], [2.175, 6.859, 16.984], [9.239, 8.151, 15.182], [6.703, 1.806, 15.756], [5.66, 2.606, 13.484], [5.071, 0.595, 17.22]]}, "run_times": ["melt and quench of 2 cells with the learned potential PET-MAD, 64 runs (165 atoms): 3,746 to 5,618 s each on 4 vCPUs (AMD EPYC).", "r²SCAN relaxation, 124 runs (165 atoms): 135 to 843 s each on 16 vCPUs (AMD EPYC, Intel Xeon).", "HSE06 single point, 4 runs (165 atoms): 507 to 550 s each on 16 vCPUs (AMD EPYC)."]}